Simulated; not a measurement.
{"material": "amorphous SiO₂/largely crystalline HfO₂ with an oxide layer of 50% Li and 50% U", "family": "dipole layers between amorphous silica and largely crystalline hafnia", "design": {"dopant": "Li", "codopant": "U", "share": 50}, "added_cations_1e14_per_cm2": {"Li": 3.63, "U": 3.63}, "method": "Learned potentials made this structure. NEP89 quenched the two films, and PET-MAD relaxed them, and then, with every mass set to 25 u, melted the middle of the stack at 5000 K, held it at 3200 K for 4.5 ps, cooled it to 1400 K in 9 ps and then to 100 K, and relaxed it. r²SCAN at 500 eV (PAW, Γ point, dipole correction) then relaxed it for up to 12 steps, towards 0.12 eV/Å. Atoms tagged 0 stayed where the potentials put them, and those tagged 2 moved as one body. The undoped stacks' and crystalline oxides' values were calculated beforehand in the DFT code, with the same PAW files. A threshold shift is the vacuum step of a blank, which is the same stack with a layer of HfO₂, less this stack's.", "check_against_measurements": "This method missed its check: for six elements, differences between mean shifts were 0.32 V off, where 0.25 was allowed and predicting no change gives 0.44. That supports a large change's direction, and not its size. The other quantities are unchecked. No measured shift was compared for Li. No measured shift was compared for U.", "limits": "There is no silicon channel, gate metal or fixed charge, and the layer was put at the interface by hand. The potentials have no explicit long-range electrostatics. PET-MAD's energies favour large dipoles more than r²SCAN's do, so it probably exaggerates differences between layers. The slab's free faces can set its gap. The melt's height is fixed by an assumed volume for each oxide, which the added thickness mostly repeats.", "note": "This is one small glass. Its step scatters from glass to glass by 0.6 to 1.2 V, depending on the layer, so only the mean of many is a prediction. A state's shares are as the DFT code divides it among the atoms, and another division would give other shares.", "zero_of_the_shifts": "The blank only adds HfO₂ to HfO₂, which should shift nothing, yet its vacuum step lies 0.26 ± 0.05 V from that of the stack with no layer, for an unknown cause. So the zero of these shifts is unsure by about that much, and those from the blank were mostly more negative than the measured ones.", "threshold_shift_of_all_cells_V": {"mean": -0.603, "standard_error": 0.077, "cells": 122, "mean_from_the_stack_with_no_layer": -0.338}, "r2SCAN": {"vacuum_step_hafnia_less_silica_eV": -0.428, "slab_gap_eV": 1.021, "highest_filled_state_shares": {"O": 0.93, "Si": 0.0, "Hf": 0.06, "Li": 0.0, "U": 0.0}, "lowest_empty_state_shares": {"O": 0.07, "Si": 0.0, "Hf": 0.0, "Li": 0.0, "U": 0.93}, "threshold_shift_V": -0.942, "largest_force_left_eV_per_angstrom": 0.085, "dopants": {"Li": {"effective_coordination_number": 2.75, "oxygen_bond_angstrom": 1.949, "share_of_its_oxygens_on_Si": 0.3, "share_of_its_oxygens_on_Hf": 0.7}, "U": {"effective_coordination_number": 3.88, "oxygen_bond_angstrom": 1.96, "share_of_its_oxygens_on_Si": 0.29, "share_of_its_oxygens_on_Hf": 0.53}}, "Si_O_Si_bridges": 42, "oxygens_on_one_Si": 12, "O_O_bonds": 0}, "structure_from_the_learned_potentials": {"cell_angstrom": [10.5, 10.5, 29.0], "elements": "O O Si O O O O Si Si O O Si O O O Si O O Si Si Si O O Si O O O Si O O Si Si O O O O O Si Si O O O Si Si O O Si O O Si O O O O O O O O O Si O Si Si O O O O Si Si O O Si Hf O O O Hf Hf O O O Hf O Hf O Hf Hf O O Hf Hf O O O O Hf O O O O Hf Hf O Hf Hf O O O O O O O O O Hf Hf Hf Hf O O O O O Hf O O Hf O O O O Hf O O O Hf Hf O O O Hf O O O Li O U O O O U O U O Li O O O O Li O O O Li O U", "tags": "1000101110101100011011011111001100111011010100010001010111100101000010001122121211112122222221222112121221121122111212221221111111121222112212211111111111111111111111", "positions_angstrom": [[9.777, 2.445, 10.698], [0.514, 7.755, 8.005], [7.578, 5.099, 6.043], [5.448, 2.96, 7.397], [0.081, 10.399, 10.856], [6.96, 9.418, 5.826], [0.524, 3.466, 13.583], [8.431, 2.188, 11.599], [2.621, 0.552, 9.416], [1.35, 4.02, 5.459], [1.282, 0.167, 13.27], [0.034, 3.964, 6.443], [1.351, 1.572, 9.327], [4.274, 10.277, 13.026], [3.249, 5.728, 5.689], [6.077, 6.374, 8.297], [7.47, 6.648, 5.469], [10.001, 6.199, 9.829], [10.403, 1.194, 9.896], [3.808, 7.034, 6.453], [6.157, 5.744, 13.936], [8.31, 3.44, 12.576], [5.039, 7.69, 5.624], [8.16, 9.796, 11.978], [10.432, 4.98, 15.908], [7.86, 9.802, 10.353], [7.256, 1.842, 10.489], [5.368, 6.602, 11.261], [6.71, 7.757, 7.73], [0.316, 5.029, 7.635], [6.774, 0.42, 9.792], [1.336, 9.944, 11.815], [4.504, 6.445, 7.827], [2.979, 3.756, 7.53], [8.7, 0.782, 12.45], [2.634, 10.422, 10.929], [2.559, 8.842, 14.703], [4.164, 3.02, 8.354], [1.196, 8.293, 15.365], [9.02, 8.443, 12.216], [4.05, 3.232, 5.206], [2.111, 5.958, 9.205], [5.555, 2.891, 5.791], [10.344, 7.626, 12.77], [9.461, 0.794, 8.637], [3.743, 1.508, 8.763], [9.966, 0.881, 7.108], [5.392, 0.031, 10.556], [0.534, 10.145, 6.795], [2.902, 4.169, 5.939], [2.411, 9.718, 8.534], [6.243, 6.396, 9.887], [6.595, 4.036, 5.279], [6.328, 5.858, 12.314], [0.008, 2.388, 6.831], [6.734, 9.669, 12.706], [5.036, 8.149, 11.488], [3.917, 5.913, 11.226], [1.113, 8.323, 11.99], [0.559, 6.25, 8.646], [9.084, 4.483, 5.878], [5.283, 9.672, 11.96], [1.488, 8.949, 7.449], [4.139, 3.994, 9.657], [8.576, 0.774, 6.298], [6.12, 1.372, 5.616], [6.996, 5.216, 7.578], [7.029, 0.372, 6.552], [2.969, 5.036, 10.225], [2.605, 8.134, 6.563], [6.599, 0.377, 8.176], [6.583, 7.89, 6.106], [3.11, 0.56, 14.4], [8.556, 10.306, 15.13], [6.485, 5.628, 23.786], [1.566, 0.38, 21.98], [6.695, 2.322, 18.353], [2.677, 9.127, 22.261], [0.423, 4.423, 18.92], [9.343, 3.878, 21.781], [7.757, 2.323, 20.167], [3.714, 3.785, 19.428], [0.772, 6.952, 18.766], [9.182, 3.718, 19.559], [4.043, 2.13, 23.75], [4.314, 7.488, 19.679], [0.09, 0.376, 23.367], [4.096, 0.38, 21.786], [9.291, 2.129, 23.741], [2.68, 2.129, 22.27], [7.927, 5.627, 22.258], [9.29, 5.632, 23.737], [6.486, 9.123, 23.786], [9.112, 2.51, 15.235], [1.234, 2.128, 23.794], [5.342, 0.374, 23.37], [4.093, 3.877, 21.786], [4.306, 10.224, 15.786], [4.904, 1.971, 19.351], [6.812, 3.875, 21.979], [9.432, 7.457, 19.636], [5.34, 7.374, 23.364], [3.273, 5.67, 20.022], [5.341, 3.876, 23.371], [7.929, 2.126, 22.263], [5.125, 4.538, 14.318], [8.528, 7.719, 17.96], [1.563, 3.878, 21.98], [6.019, 7.089, 18.95], [8.07, 8.935, 20.197], [9.34, 7.376, 21.774], [6.813, 0.376, 21.976], [8.436, 5.662, 20.09], [6.181, 8.619, 16.581], [4.583, 3.911, 16.27], [0.088, 3.877, 23.369], [7.018, 8.962, 18.468], [2.677, 5.629, 22.264], [1.233, 5.63, 23.788], [9.345, 0.381, 21.779], [0.607, 9.415, 16.426], [4.091, 7.375, 21.78], [6.486, 2.124, 23.79], [3.868, 0.312, 19.667], [3.137, 2.179, 12.635], [2.491, 2.056, 20.202], [0.698, 0.706, 19.874], [10.494, 8.007, 14.345], [2.831, 4.093, 17.555], [7.993, 3.831, 18.008], [2.764, 9.02, 20.21], [0.088, 7.377, 23.361], [1.27, 1.355, 15.573], [1.56, 7.378, 21.969], [4.043, 9.125, 23.736], [7.927, 9.126, 22.256], [1.566, 8.722, 18.176], [5.279, 9.451, 19.572], [6.811, 7.377, 21.968], [1.235, 9.124, 23.786], [1.186, 5.34, 17.446], [9.292, 9.128, 23.731], [4.041, 5.63, 23.741], [2.466, 5.391, 14.137], [6.109, 0.442, 16.178], [2.154, 0.234, 18.471], [10.075, 0.722, 15.278], [10.098, 6.041, 12.722], [5.578, 7.216, 14.288], [1.671, 7.163, 16.409], [9.434, 4.38, 14.226], [3.516, 8.193, 17.918], [4.459, 8.035, 15.899], [1.959, 4.329, 11.265], [8.611, 7.289, 10.218], [7.637, 5.378, 14.573], [3.416, 2.635, 15.082], [4.456, 6.138, 16.358], [10.101, 1.911, 19.0], [7.007, 5.54, 18.504], [0.117, 9.341, 19.474], [5.816, 2.421, 16.472], [5.302, 4.205, 18.318], [0.086, 4.97, 11.151], [7.116, 0.416, 17.877], [2.806, 3.842, 13.314]]}, "structure_after_r2SCAN": {"cell_angstrom": [10.5, 10.5, 29.0], "elements": "O O Si O O O O Si Si O O Si O O O Si O O Si Si Si O O Si O O O Si O O Si Si O O O O O Si Si O O O Si Si O O Si O O Si O O O O O O O O O Si O Si Si O O O O Si Si O O Si Hf O O O Hf Hf O O O Hf O Hf O Hf Hf O O Hf Hf O O O O Hf O O O O Hf Hf O Hf Hf O O O O O O O O O Hf Hf Hf Hf O O O O O Hf O O Hf O O O O Hf O O O Hf Hf O O O Hf O O O Li O U O O O U O U O Li O O O O Li O O O Li O U", "tags": "1000101110101100011011011111001100111011010100010001010111100101000010001122121211112122222221222112121221121122111212221221111111121222112212211111111111111111111111", "positions_angstrom": [[9.773, 2.411, 10.722], [0.514, 7.755, 8.005], [7.578, 5.099, 6.043], [5.448, 2.96, 7.397], [0.062, 10.35, 10.804], [6.96, 9.418, 5.826], [0.483, 3.489, 13.575], [8.415, 2.158, 11.601], [2.62, 0.551, 9.419], [1.35, 4.02, 5.459], [1.205, 0.164, 13.206], [0.034, 3.964, 6.443], [1.351, 1.572, 9.336], [4.22, 10.253, 13.012], [3.249, 5.728, 5.689], [6.077, 6.374, 8.297], [7.47, 6.648, 5.469], [10.003, 6.202, 9.832], [10.403, 1.18, 9.894], [3.808, 7.034, 6.453], [6.116, 5.814, 13.977], [8.271, 3.405, 12.59], [5.039, 7.69, 5.624], [8.118, 9.762, 11.964], [10.336, 5.018, 15.897], [7.831, 9.769, 10.337], [7.248, 1.817, 10.489], [5.331, 6.602, 11.262], [6.71, 7.757, 7.73], [0.316, 5.029, 7.635], [6.755, 0.403, 9.791], [1.308, 9.908, 11.774], [4.504, 6.445, 7.827], [2.979, 3.756, 7.53], [8.68, 0.741, 12.439], [2.617, 10.404, 10.922], [2.49, 8.976, 14.736], [4.164, 3.02, 8.354], [1.149, 8.333, 15.378], [8.994, 8.416, 12.182], [4.05, 3.232, 5.206], [2.114, 5.966, 9.196], [5.555, 2.891, 5.791], [10.322, 7.622, 12.772], [9.461, 0.794, 8.637], [3.743, 1.508, 8.763], [9.966, 0.881, 7.108], [5.366, 0.022, 10.545], [0.534, 10.145, 6.795], [2.902, 4.169, 5.939], [2.411, 9.718, 8.534], [6.211, 6.38, 9.892], [6.595, 4.036, 5.279], [6.289, 5.92, 12.354], [0.008, 2.388, 6.831], [6.692, 9.632, 12.679], [4.962, 8.145, 11.454], [3.897, 5.868, 11.25], [1.093, 8.29, 11.968], [0.559, 6.25, 8.646], [9.084, 4.483, 5.878], [5.232, 9.659, 11.948], [1.488, 8.949, 7.449], [4.136, 3.994, 9.652], [8.576, 0.774, 6.298], [6.12, 1.372, 5.616], [6.996, 5.216, 7.578], [7.029, 0.372, 6.552], [2.953, 5.025, 10.215], [2.605, 8.134, 6.563], [6.599, 0.377, 8.176], [6.583, 7.89, 6.106], [3.061, 0.617, 14.366], [8.518, 10.295, 15.004], [6.362, 5.823, 23.814], [1.443, 0.575, 22.008], [6.582, 2.49, 18.39], [2.554, 9.322, 22.29], [0.276, 4.611, 18.95], [9.22, 4.074, 21.81], [7.601, 2.523, 20.191], [3.603, 3.959, 19.484], [0.618, 7.136, 18.696], [9.032, 3.922, 19.603], [3.919, 2.325, 23.778], [4.182, 7.67, 19.71], [-0.033, 0.572, 23.395], [3.973, 0.576, 21.814], [9.168, 2.325, 23.769], [2.557, 2.325, 22.299], [7.804, 5.823, 22.286], [9.166, 5.828, 23.765], [6.363, 9.318, 23.814], [9.109, 2.504, 15.206], [1.11, 2.323, 23.822], [5.218, 0.57, 23.399], [3.97, 4.072, 21.815], [4.264, 10.379, 15.756], [4.783, 2.142, 19.374], [6.689, 4.071, 22.007], [9.302, 7.64, 19.65], [5.217, 7.57, 23.392], [3.139, 5.859, 20.03], [5.218, 4.071, 23.4], [7.805, 2.322, 22.292], [5.067, 4.629, 14.364], [8.384, 7.912, 17.984], [1.44, 4.073, 22.009], [5.875, 7.269, 18.967], [7.946, 9.132, 20.218], [9.217, 7.572, 21.803], [6.69, 0.572, 22.005], [8.296, 5.861, 20.105], [6.055, 8.759, 16.598], [4.462, 4.053, 16.332], [-0.035, 4.073, 23.398], [6.884, 9.152, 18.528], [2.554, 5.825, 22.292], [1.109, 5.826, 23.816], [9.221, 0.577, 21.807], [0.504, 9.441, 16.421], [3.968, 7.57, 21.808], [6.362, 2.319, 23.818], [3.728, 0.513, 19.696], [3.108, 2.175, 12.681], [2.373, 2.246, 20.229], [0.545, 0.878, 19.96], [10.461, 8.092, 14.321], [2.71, 4.238, 17.599], [7.876, 3.994, 18.021], [2.626, 9.193, 20.214], [-0.035, 7.572, 23.39], [1.21, 1.328, 15.481], [1.436, 7.573, 21.998], [3.92, 9.321, 23.765], [7.804, 9.322, 22.284], [1.451, 8.925, 18.238], [5.125, 9.635, 19.583], [6.688, 7.572, 21.997], [1.111, 9.32, 23.814], [1.066, 5.464, 17.471], [9.169, 9.324, 23.76], [3.918, 5.826, 23.77], [2.411, 5.467, 14.045], [6.001, 0.662, 16.202], [2.003, 0.421, 18.506], [10.053, 0.669, 15.084], [10.072, 6.039, 12.753], [5.561, 7.289, 14.366], [1.677, 7.163, 16.319], [9.379, 4.376, 14.234], [3.393, 8.343, 17.898], [4.38, 8.133, 15.933], [1.928, 4.306, 11.231], [8.65, 7.339, 10.234], [7.605, 5.41, 14.582], [3.271, 2.794, 15.096], [4.407, 6.245, 16.416], [9.974, 2.117, 19.139], [6.882, 5.726, 18.533], [-0.015, 9.514, 19.502], [5.689, 2.576, 16.492], [5.183, 4.366, 18.352], [0.059, 4.966, 11.157], [6.988, 0.582, 17.877], [2.786, 3.882, 13.298]]}, "run_times": ["melt and quench of 2 cells with the learned potential PET-MAD, 64 runs (166 atoms): 2,204 to 5,526 s each on 4 vCPUs (AMD EPYC, Intel Xeon).", "r²SCAN relaxation, 127 runs (166 atoms): 460 to 5,782 s each on 16 vCPUs (AMD EPYC, Intel Xeon).", "HSE06 single point, 4 runs (166 atoms): 668 to 1,312 s each on 16 vCPUs (AMD EPYC, Intel Xeon)."]}